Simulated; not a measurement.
{"formula": "Ti2VO6", "space_group": "Pnnm", "property": "electric field gradients and quadrupole couplings", "method": {"name": "r²SCAN+U (U = 1.4 eV on Ti and 1 eV on V)", "program": "dft", "known_error": "In our tests on 74 crystals, none a known magnet or with a U, 83 quadrupole couplings lay typically 10% from the measured ones, but small ones can be far off, and in four salts with nearly degenerate d orbitals Fe's Mössbauer splittings were mostly 1.6 to 3 times too large."}, "notes": ["The gradients are for atoms at rest. Vzz is the tensor's principal value of largest size. A coupling is the size of eQVzz/h, for the isotope's tabulated quadrupole moment Q (Stone, IAEA, INDC(NDS)-0833, 2021). A site's number counts its element's sites in the structure's order.", "The gradients are those of the magnetic state, whose order, uneven filling of the orbitals or slight distortion can give a site a gradient or an asymmetry that the structure's symmetry forbids. Where it makes a site's atoms differ, the largest is given. An NQR line leaves out the hyperfine field of that order, which would split it.", "The remaining notes are on the crystal's structure and ground state.", "r²SCAN+U can choose the wrong magnetic order, or give one to a crystal that really has none.", "A U can give moments to a compound with one d electron that really has none, as it does the metal SrVO₃, and VO₂, whose ions really pair."], "caution": "Some of these results are doubtful; see the notes after them.", "structure": {"cell": {"a": 4.665, "b": 4.969, "c": 8.412}, "sites": [["Ti", "4e", 0, 0, 0.1932], ["V", "2c", 0, 0.5, 0], ["O", "4g", 0.1867, 0.18, 0], ["O", "8h", 0.2337, 0.6668, 0.1712]], "relaxed_in": "r²SCAN+U (U = 1.4 eV on Ti and 1 eV on V)", "starting_structure": "a calculated one from the Alexandria database"}, "values": {"sites": {"Ti": {"Vzz_1e21_V_per_m2": -2.52, "asymmetry": 0.05, "isotope": "49Ti", "quadrupole_coupling_size_MHz": 15.1, "highest_NQR_line_MHz": 3.23}, "V": {"Vzz_1e21_V_per_m2": -1.6, "asymmetry": 0.22, "Vzz_axis": "at 19° to its shortest bond (to O)", "isotope": "51V", "quadrupole_coupling_size_MHz": 2.02, "highest_NQR_line_MHz": 0.43}, "O1": {"Vzz_1e21_V_per_m2": -1.86, "asymmetry": 0.87, "isotope": "17O", "quadrupole_coupling_size_MHz": 1.15, "highest_NQR_line_MHz": 0.31}, "O2": {"Vzz_1e21_V_per_m2": -3.91, "asymmetry": 0.36, "isotope": "17O", "quadrupole_coupling_size_MHz": 2.42, "highest_NQR_line_MHz": 0.708}}}, "ground_state": {"method": "r²SCAN+U", "program": "dft", "energy_above_hull_meV_per_atom": 48, "magnetic_order": "antiferromagnetic"}, "notes_on_the_results": {"notes": ["By Löwdin's projections, V's d orbitals hold 3.15 electrons, and dxy + dx²−y² − (dxz + dyz)/2 − dz² is +0.42, with z along the axis of Vzz. These counts move charge from anions to cations, so they compare only between sites with like neighbours, and to about 0.03 electron. A positive imbalance makes Vzz more positive, but uneven p orbitals, which aren't counted, often outweigh it.", "Where the asymmetry is near 1, Vzz's sign and axis say little.", "The remaining notes are on the crystal's structure and ground state.", "Another structure of this formula, one from Alexandria in space group P4_2/mnm, lies 29 meV per atom below the crystal.", "The electrons with a U may settle in several states, and this is the lowest that a search found in this cell."]}, "run_times": {"this_property": ["r²SCAN+U single point with electric field gradients (18 atoms, 192 k-points, spin-polarised): 28 s on 16 vCPUs (AMD EPYC).", "r²SCAN+U single point (18 atoms, 192 k-points, spin-polarised): 34 s on 16 vCPUs (AMD EPYC).", "Together these used 17 vCPU-minutes."]}}